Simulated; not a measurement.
{"formula": "ZnCr2O4", "space_group": "Fd-3m", "property": "the paramagnet's gap, local moments and mass enhancement, from its d electrons' repulsion", "method": {"name": "DFT+DMFT, starting from the crystal as relaxed in r²SCAN+U (U = 1 eV on Cr)", "program": "w2dynamics 1.1.5; Quantum ESPRESSO 7.5; TRIQS 4.0.2", "settings": {"double_counting": "following", "kelvin": 600, "anion_u": true}, "run_in": "r²SCAN+DMFT at 600 K", "by_quantity": ["band gap: r²SCAN+DMFT at 600 K, paramagnetic"], "in_general": "Dynamical mean-field theory solves open d shells' density–density repulsion by quantum Monte Carlo, without magnetic order, spin–orbit coupling or correlations between atoms. It starts from DFT, with a fixed U lowering anions' p levels. U is from linear response (±0.5 eV), and J 70% of the atom's. Gaps are mostly within 1 eV of measurement (Fe₂O₃'s is nearly doubled), γ within about threefold. Some Mott insulators stay metallic. Its bands are r²SCAN's, or PBEsol's if that loop fails, lets a d count run away or loses a high spin. In our tests its gaps on r²SCAN's and PBEsol's bands differed by up to about 0.8 eV, either way. On r²SCAN's its γ was lower in 9 of 10 metals, typically by 15%, and so further below measurement in 8. On r²SCAN's bands over a third of the high-spin oxides of Mn, Fe and Co didn't settle, and so got no values. On PBEsol's, the fluoride MnF₂'s gap is 2 to 4 eV too narrow. Quantum ESPRESSO gives the bands and U. TRIQS gives the orbitals and lattice sums, and w2dynamics the Monte Carlo, which TRIQS repeats. Our own scripts run the loop, fit the self-energy, and derive gaps, masses and γ.", "caveats": ["A broad band may give none, though it holds many states. The gap is found from a self-energy that is continued from imaginary frequencies, so gaps that differ by under about 0.4 eV may differ only by noise.", "Hund's coupling, the double counting and the use of a U on anions were chosen here to suit measured gaps, masses and heat capacities, perhaps including this crystal's."]}, "notes": ["DFT+DMFT of the paramagnet at 600 K, by w2dynamics and TRIQS on Quantum ESPRESSO's r²SCAN bands without spin (with a GGA's pseudopotentials). The p levels are lowered by a fixed U, from linear response in other compounds: 8 eV on O. The d shells have U from linear response in PBEsol and J at 70% of the free atom's: 5.6 and 0.70 eV for Cr."], "structure": {"origin_choice": 2, "cell": {"a": 8.33}, "sites": [["Zn", "8a", 0.125, 0.125, 0.125], ["Cr", "16d", 0.5, 0.5, 0.5], ["O", "32e", 0.2611, 0.2611, 0.2611]], "relaxed_in": "r²SCAN+U (U = 1 eV on Cr)", "starting_structure": "a measured one from the Crystallography Open Database"}, "values": {"paramagnet's_state_by_DMFT_(insulator_semimetal_bad_metal_damped_metal_or_Fermi_liquid)": "insulator", "paramagnet's_gap_by_DMFT_in_eV": 3.2, "magnetic_ions'_share_of_the_states_at_the_poorer_edge_of_the_gap_by_DMFT_taken_as_0_if_there_is_no_gap_or_a_wide_band_sets_it_in_%": 80, "mass_enhancement_by_DMFT": null, "electronic_heat_capacity_coefficient_γ_by_DMFT_per_formula_unit_in_mJ/(mol_K²)": null, "paramagnet's_largest_lasting_local_moment_along_one_axis_by_DMFT_in_μB": 2.9, "largest_instantaneous_local_moment_along_one_axis_by_DMFT_in_μB": 3.03}, "notes_on_the_results": {"notes": ["The paramagnet is an insulator, with a gap of 3.2 eV, where the bands have none. In their nearest 0.5 eV, the main bodies of states are 80% Cr d on the filled side and 91% Cr d on the empty one.", "Cr's d shell holds 3.84 electrons with its share of the bonds (4.09 in the bands), and that number fluctuates by ±0.76. Electrons in each orbital, lowest level first: t₂g 1.05; t₂g 1.05 × 2; eg 0.34 × 2.", "Cr's moment is 3.03 μB at any instant, as a root mean square along one axis, and 2.90 μB of that lasts rather than being screened. Its d states peak at about −1.8, +2.1 and +3.1 eV from the middle of the gap. Peaks that lie over 1 eV away are rough, and may merge. A broad band may give none, though it holds many states. The gap is found from a self-energy that is continued from imaginary frequencies, so gaps that differ by under about 0.4 eV may differ only by noise."]}, "run_times": {"this_calculation": ["Quantum ESPRESSO, DFPT@PBEsol linear-response Hubbard U with its ground state (14 atoms, 1 perturbed atom, coarse k- and q-meshes): 7.0 min on 16 vCPUs (AMD EPYC)."]}}